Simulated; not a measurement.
{"formula": "EuNi5As3", "space_group": "Cmcm", "property": "orbital make-up of the electronic states", "method": {"name": "r²SCAN, with Löwdin's projections of the states", "program": "our DFT code", "known_error": "In our tests on 61 crystals, our DFT code and VASP agreed within 0.05 eV on a centre and 1 point on a share nine times in ten, but another choice of orbitals often changes a share by 10 to 60% of itself, and typically moves a centre by 0.1 eV, or by 0.3 for an early metal's d and 0.7 for a metal's p."}, "notes": ["Our DFT code projects the states on free atoms' orbitals, made orthogonal by Löwdin's method, and our own script averages over energy, so counts and shares are approximate.", "A shell's centre is the mean energy of the middle 80% of its filled states, over all its element's atoms, and its marks are the means around their 10% and 90% points. Its count includes its share of the bonds, so a formally empty shell has one too.", "Energies are from the Fermi level, and states are counted down to −12 eV, or −17 for Eu 5d, As 4s and As 4p. A shell may have gaps between its marks, so its centre is a mean and needn't be a level. Weight in a distant band can pull a mark far out, and the centre too.", "Densities of states are of both spins, and are converged to about 5%, except beside narrow peaks and in dips. Those at the Fermi level are averaged over about 0.1 eV, so beside a steep edge they take in its tail.", "The rest of the states lies in shells that aren't named, such as most elements' outer s, or in no orbital, as between the atoms. Most metals' empty p shells aren't projected on, so their neighbours' counts and shares take in part of that weight.", "The d shell of Eu is wide enough to take in part of the neighbours' states, so its weight in the filled states and at the Fermi level can be too high.", "These states are calculated without spin–orbit coupling, which would split Eu 4f.", "The remaining notes are on the crystal's structure and ground state.", "r²SCAN puts Eu's filled 4f levels too high, which narrows the gap of a compound of divalent Eu or closes it, and its volume can be 5% too small.", "r²SCAN can choose the wrong magnetic order in a metal."], "caution": "The crystal's structure or ground state is in some doubt; see the notes after the results.", "structure": {"cell": {"a": 3.712, "b": 12.093, "c": 11.755}, "sites": [["Eu", "4c", 0, 0.1638, 0.25], ["Ni", "4a", 0, 0, 0], ["Ni", "8f", 0, 0.1933, 0.5668], ["Ni", "8f", 0, 0.4513, 0.1444], ["As", "4c", 0, 0.8853, 0.25], ["As", "8f", 0, 0.3789, 0.543]], "relaxed_in": "r²SCAN", "starting_structure": "a calculated one from the Materials Project"}, "values": {"filled_shells": {"Eu 5d": {"electrons_per_atom": 1.9, "centre_eV": null, "lower_mark_eV": null, "upper_mark_eV": -0.7}, "Eu 4f": {"electrons_per_atom": 6.8, "centre_eV": -0.44, "lower_mark_eV": -0.6, "upper_mark_eV": -0.3}, "Ni 3d": {"electrons_per_atom": 8.9, "centre_eV": -2.15, "lower_mark_eV": -4.1, "upper_mark_eV": -0.9}, "As 4s": {"electrons_per_atom": 1.6, "centre_eV": -12.44, "lower_mark_eV": -13.6, "upper_mark_eV": -8.5}, "As 4p": {"electrons_per_atom": 3.8, "centre_eV": -4.81, "lower_mark_eV": -6.9, "upper_mark_eV": -1.7}}, "states_at_the_fermi_level_per_eV_per_atom": 0.56, "mean_states_per_eV_per_atom_in_ranges_from_the_fermi_level": {"−1.5 to 0 eV": 1.55, "−0.3 to 0 eV": 0.66, "0 to 0.3 eV": 0.58, "0 to 1.5 eV": 0.44}, "shares_at_the_fermi_level_percent": {"Ni 3d": 59, "As 4p": 19, "Eu 4f": 8, "Eu 5d": 8, "As 4s": 2, "the rest": 4}, "states_at_the_fermi_level_per_eV_per_atom_of_its_element": {"Eu 5d": 0.38, "Eu 4f": 0.42, "Ni 3d": 0.59, "As 4s": 0.028, "As 4p": 0.31}}, "ground_state": {"method": "r²SCAN", "program": "our DFT code", "energy_above_hull_meV_per_atom": 0, "magnetic_order": "antiferromagnetic", "kind_of_order_is_decided_in_this_method": false}, "notes_on_the_results": {"notes": ["Part of Eu 5d lies far down, among the s bands, which pull its lower mark down to −11.7 eV, and can pull its centre too, which comes out at −3.88 eV, so neither is given as a value.", "Within 1.5 eV of the Fermi level the density of states, per eV and atom and averaged over about 0.1 eV, is highest (3.64) at −0.45 eV. It stays above half of that from −0.58 to −0.33 eV. Within 1.5 eV of the Fermi level it is lowest (0.27) at the upper end of that range.", "The remaining notes are on the crystal's structure and ground state.", "The magnetic order is undecided, since the lowest states are too close to rank with confidence."]}, "run_times": {"this_property": ["Our DFT code, r²SCAN single point with density of states (36 atoms, 90 k-points, 648-point k-mesh for the density of states, spin-polarised): 7.1 min on 16 vCPUs (AMD EPYC)."]}}